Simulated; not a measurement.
{"formula": "LaClF2", "space_group": "Cmcm", "property": "relaxed structure and formation energy", "method": {"name": "r²SCAN", "program": "dft", "known_error": "On oxides and halides in our tests, it missed measured formation enthalpies by 0.07 eV per atom and volumes by 1% on average. Its competing phases and elements may have used any of our builds. Put on one zero, their energies agreed within 0.13 meV per atom in nine of ten, but about one magnetic run in fifty ended in another state."}, "notes": ["A learned potential took the relaxation's first steps, and DFT finished it. No distortion of lower symmetry was looked for, except any that an order of spins or orbitals brings, so the crystal may be unstable against one.", "The hull is built from a list of measured and predicted phases of these elements, in the same method. Most of those were relaxed by a learned potential and then loosely by DFT, which in a few left the potential's cell as it was.", "The formation energy is relative to double hcp La, Cl₂ molecules and F₂ molecules.", "Our list of phases has no other structure of this formula, so none was compared.", "The gap of a halide in r²SCAN is typically 25 to 35% too narrow, by our tests."], "values": {"formation_energy_eV_per_atom": -3.933, "energy_above_hull_meV_per_atom": 4, "cohesive_energy_eV_per_atom": 5.68, "band_gap_eV": 5.03, "gap_is_direct": false, "least_direct_gap_eV": 5.04, "density_g_per_cm3": 4.73, "volume_Å3_per_atom": 18.64, "magnetic_order": "none", "dimensions_of_bonding": 3, "is_polar": false, "nearest_neighbours_Å": {"La–F": 2.44, "La–Cl": 2.92}, "neighbours": {"La": "6 F (2 at 2.44 and 4 at 2.47 Å) and 3 Cl (1 at 2.92 and 2 at 3.01 Å)", "Cl": "3 La (1 at 2.92 and 2 at 3.01 Å)", "F": "3 La (1 at 2.44 and 2 at 2.47 Å)"}, "lowest_mixture_of_other_formulas": [{"formula": "LaF3", "space_group": "P-3c1", "share_of_atoms": 0.667, "formation_energy_eV_per_atom": -4.508, "structure_is_from": "the Materials Project"}, {"formula": "LaCl3", "space_group": "P6_3/m", "share_of_atoms": 0.333, "formation_energy_eV_per_atom": -2.794, "structure_is_from": "the Materials Project"}], "energy_above_that_mixture_meV_per_atom": 4}, "structure": {"cell": {"a": 4.023, "b": 10.323, "c": 7.182}, "sites": [["La", "4c", 0, 0.2312, 0.25], ["Cl", "4c", 0, 0.9483, 0.25], ["F", "8f", 0, 0.3198, 0.5653]], "relaxed_in": "r²SCAN", "before_relaxation": {"source": "a calculated one, made by putting other elements into a structure from the Materials Project or the Crystallography Open Database and relaxing it with the learned potential PET-OMat", "space_group": "Cmcm", "cell": {"a": 4.027, "b": 10.35, "c": 7.279}, "sites": [["La", "4c", 0, 0.2358, 0.25], ["Cl", "4c", 0, 0.9518, 0.25], ["F", "8f", 0, 0.3182, 0.5671]]}}, "notes_on_the_results": {"notes": ["Through its 3 Cl and 6 F, La shares faces with 2 La, edges with 4 La, and corners with 4 La.", "The relaxed crystal is itself among the listed phases, one from OQMD.", "No moments survive from a start with parallel spins.", "The band gap is indirect, from a point near k = (0.34, 0, 0) to Γ. The least direct gap lies at Γ. Here k is in the reciprocal axes of the conventional cell."]}, "run_times": {"relaxation_and_ground_state": ["The learned potential PET-MAD, first guess at the structure, which DFT may not use (8 atoms): 12 s on 4 vCPUs (Intel Xeon).", "r²SCAN single point, 2 runs (8 atoms): 5 s (72 k-points, spin-polarised) and 7 s (300 k-points) on 4 vCPUs (AMD EPYC 9R45).", "r²SCAN relaxation (8 atoms, 72 k-points, 5 steps): 6 s on 4 vCPUs (AMD EPYC).", "r²SCAN single point with band energies, 2 runs (8 atoms, 72 k-points): 7 s (bands at 81 k-points) and 8 s (bands at 20 k-points) on 4 vCPUs (Intel Xeon).", "Together these used 3.0 vCPU-minutes."]}}